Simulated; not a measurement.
{"formula": "Pt5Al3", "space_group": "Pbam", "property": "surface energy and work function", "of": {"face": "(0 1 0)", "termination": "Pt, with Al at 0.99 Å beneath it as cut"}, "method": {"name": "r²SCAN on a slab", "program": "dft", "known_error": "In our r²SCAN tests, work functions were 0.2 eV too low on average and up to 0.7 (37 faces of 16 crystals), and five elements' mean surface energies within 21% of measurement; compounds' are untested."}, "notes": ["The surface stress is rough: in our test on one face of a metal, it went from 0.8 to 1.9 N/m with the mesh and the thickness.", "The cut breaks 37.2 Pt–Pt (2.74 to 2.92 Å) and 27.9 Pt–Al (2.74 to 2.79 Å) bonds per nm², for the two new faces together.", "The slab is bare and stoichiometric. A learned potential (PET-OMat) chose its cut and starting positions, from which r²SCAN relaxed it. A reconstruction may have been missed, and no other thickness was tried.", "The values leave out spin–orbit coupling."], "structure": {"cell": {"a": 5.423, "b": 10.798, "c": 3.97}, "sites": [["Pt", "2a", 0, 0, 0], ["Pt", "4g", 0.0692, 0.2686, 0], ["Pt", "4h", 0.2077, 0.6073, 0.5], ["Al", "2c", 0, 0.5, 0], ["Al", "4h", 0.1834, 0.8606, 0.5]], "relaxed_in": "r²SCAN", "starting_structure": "a calculated one from the Materials Project", "slab": {"atoms": 16, "thickness_A": 10.8, "surface_cell": {"a": 3.97, "b": 5.42, "gamma": 90.0}}}, "values": {"surface_energy_J_per_m2": 1.83, "work_function_eV": 4.83, "tensile_surface_stress_averaged_over_directions_N_per_m": 1.9, "outer_atoms_move_out_from_slab_middle_A": {"Pt": -0.21}}, "ground_state": {"method": "r²SCAN", "program": "dft", "energy_above_hull_meV_per_atom": 0, "magnetic_order": "none"}, "run_times": {"this_property": ["The learned potential PET-OMat, first guess at the structure, which DFT may not use (16 atoms): 8 s on 4 vCPUs (Intel Xeon).", "The learned potential PET-OMat, screening and relaxations of candidate slabs, 4 runs: from 25 s (at most 112 atoms, 1 face) to 4.6 min (at most 112 atoms, 14 faces) on 16 vCPUs, summing to 6.9 min.", "r²SCAN relaxation in a fixed cell, 3 runs (cell with vacuum): from 61 s (16 atoms, 70 k-points, 4 steps) to 8.3 min (80 atoms, 14 k-points, 4 steps) on 16 vCPUs (AMD EPYC), summing to 13 min.", "r²SCAN single point, 6 runs: from 14 s (16 atoms, 980 k-points) to 2.5 min (80 atoms, 30 k-points, cell with vacuum) on 16 vCPUs (AMD EPYC), summing to 5.0 min.", "Together these used 6.7 vCPU-hours.", "These runs were for 3 cuts of its faces together."]}}